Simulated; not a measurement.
{"formula": "SiP2", "space_group": "Pa-3", "property": "phonon-limited electrical resistivity", "method": {"name": "Harmonic phonons and their coupling to the electrons by linear response in r²SCAN, without spin–orbit coupling, and then the Boltzmann equation, whose result our own script scales to the converged plasma energy", "program": "dft", "known_error": "In our tests it gave 0.35 to 1.6 times the measured resistivities of 37 compounds, and typically 0.85 times."}, "notes": ["The mesh of phonons stands for a supercell 11 Å wide. The electrons' smearing of 0.4 eV, with which the phonons were calculated, can hide a weak charge-density wave. For the sums over the Fermi surface, the phonons and their coupling were interpolated onto a much denser mesh.", "The wire is a square one along an edge of the cubic cell, whose walls scatter every electron diffusely. Wires in other directions may differ: in our two tests on cubic metals, they gave up to 7% more in NiAl, and about twice as much in ReO₃.", "In our tests on 20 superconductors, λ in r²SCAN was typically 1.5 times the value inferred from experiment.", "The remaining notes are on the crystal's structure and ground state.", "A real form can lie above another if it is made at high pressure or temperature. DFT can also misrank two forms, as r²SCAN puts rutile above anatase, and hcp Co above bcc."], "caution": "Some of these results are doubtful; see the notes after them.", "values": {"resistivity_300K_microohm_cm": 21, "resistivity_rise_300K_percent_per_K": 0.44, "resistivity_77K_microohm_cm": 1.4, "resistivity_of_8nm_wire_along_best_of_three_axes_300K_microohm_cm": 61, "current_weighted_mean_free_path_300K_nm": 19, "drude_lifetime_300K_fs": 29, "electronic_thermal_conductivity_by_wiedemann_franz_300K_W_per_m_K": 34, "plasma_energy_eV": 2.8, "root_mean_square_fermi_speed_1e6_m_per_s": 0.62, "states_of_both_spins_at_fermi_level_per_eV_per_atom": 0.12, "electron_phonon_coupling_lambda": 0.16, "transport_electron_phonon_coupling": 0.17, "phonon_energy_below_which_half_of_the_transport_coupling_lies_meV": 34, "phonon_energy_below_which_half_of_the_resistivity_at_77K_lies_meV": 22}, "structure": {"cell": {"a": 5.725}, "sites": [["Si", "4a", 0, 0, 0], ["P", "8c", 0.3914, 0.3914, 0.3914]], "relaxed_in": "r²SCAN", "starting_structure": "a measured one from the Crystallography Open Database"}, "ground_state": {"method": "r²SCAN", "program": "dft", "energy_above_hull_meV_per_atom": 14, "magnetic_order": "none"}, "notes_on_the_results": {"notes": ["In μΩ cm, the resistivity is 1207 times the transport coupling, λ_tr, over the square of the plasma energy in eV, times 0.85 for how fully 300 K excites the phonons, and times 0.96 for the rest: the current favours the states that scatter least, and the bands change within kT of the Fermi level. The rise with temperature and the value at 77 K are by Ziman's formula, which at 77 K lay 10 to 80% above the full Boltzmann equation in our tests.", "The mean free path isn't scaled to the converged plasma energy, and its convergence with the mesh for the Fermi surface wasn't checked. With an eighth of the points on the mesh for the Fermi surface, the resistivity comes out within 1%, and the wire's differs by 1%. The full mesh's density of states is within 3% of the converged one. The phonons' own mesh wasn't refined.", "The remaining notes are on the crystal's structure and ground state.", "The crystal lies 14 meV per atom above another structure of this formula, one from the Materials Project in space group Pbam, whose strongest bonds, judged by their lengths, form layers."]}, "run_times": {"this_property": ["r²SCAN single point, 2 runs (12 atoms): 6 s (54 k-points) and 11 s (432 k-points) on 4 vCPUs (Intel Xeon).", "r²SCAN relaxation (12 atoms, 250 k-points, 2 steps): 5 s on 16 vCPUs (Intel Xeon).", "r²SCAN DFPT electron–phonon coupling with its ground state, Boltzmann resistivity and Eliashberg equations (12 atoms, 6×6×6 k-mesh, 2×2×2 q-mesh, 14×14×14 fine k- and q-mesh): 24 min on 16 vCPUs (Intel Xeon).", "Together these used 6.3 vCPU-hours."]}}